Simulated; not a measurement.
{"reaction": "GaEt3 + NH3 → GaEt2(NH2) + C2H6", "what": "Exchange of Et in triethylgallium (TEGa) with NH3, in the gas", "ligands": {"Et": "ethyl", "NH2": "amido"}, "about": "Each species is calculated as one uncharged molecule in vacuum, in its lowest form found, whatever its form in a real solid, liquid or vapour. Molecules are chosen to fill series, and some have never been made.", "series": ["Exchange of Et in MEt3 with NH3, in the gas", "Exchange of X in GaX3 with NH3, in the gas", "Exchange of Et in GaEt3 with a co-reactant, in the gas"], "method": {"program": "The DFT code, in Gaussian basis sets, with all electrons and scalar relativity (X2C).", "structures": "Shapes, conformers and spins were searched with the learned potential OrbMol-v2. The lowest few of each spin were then relaxed in PBE0-D3(BJ), which also gave the harmonic vibrations. That used x2c-TZVPPall on C and H, and the energies' basis on other atoms.", "energies": "Single points on those structures, each with a search for lower electronic states, in x2c-TZVPPall (quadruple zeta from K on) with added diffuse functions, and with no counterpoise correction. Open shells are unrestricted, and so is a singlet where that lowers it. Each species has the spin that is lowest in ωB97M-V, which is the main method. ωB97M(2) is a double hybrid.", "CCSD(T)": "On restricted Hartree–Fock orbitals, in x2c-TZVPPall, plus MP2's change on going to x2c-QZVPPall with added diffuse functions. Hf to Hg instead have cc-pwCVTZ-PP and cc-pwCVQZ-PP, with core potentials. The valence is correlated, with any shells just under it, and the rest is frozen. It isn't extrapolated to a complete basis.", "thermal_terms": "An ideal gas at 1 bar, of rigid rotors with PBE0-D3(BJ)'s unscaled harmonic vibrations. The entropy of modes under about 100 cm⁻¹ is damped by Grimme's formula. Only one conformer counts, so entropies and free energies of floppy molecules are rough. All the methods share these terms, and the spin–orbit shift.", "charges_and_bond_orders": "Intrinsic charges and spin populations come from the DFT code's own form of intrinsic atomic orbitals, and bond orders are Wiberg–Mayer indices in similar orbitals.", "spin_orbit_coupling": "Only degenerate radicals' first-order lowering is counted, from their PBE0 orbitals, or for a free atom from the DFT code's built-in PBE atom."}, "check_against_measurements": "This reaction counts as unchecked, as the check had too few cases like it. On 30 measured exchange enthalpies (nearly all the mean, per ligand, of replacing all of a centre's halides, methyls or hydrides with HF or water), ωB97M-V is off by a mean of 5 kJ/mol (11%), and passes the marks that were set beforehand.", "check_of_the_search": "Of 139 random reactions that were searched again, with 2.5 times the effort and other random starts, 0 of 263 species and 2 of 32 saddles came out over 4 kJ/mol lower. The largest fall in a barrier was 41 kJ/mol (13%). The reaction enthalpies moved by a mean of 0.1 kJ/mol (0.04%). That leaves out 1 whose repeat hadn't ended.", "products_less_reactants": {"enthalpy_at_298_K_kJ_per_mol": {"ωB97M-V": -69.8, "PBE0-D3(BJ)": -67.8, "r²SCAN-D4": -73.7, "ωB97M(2)": -73.0, "CCSD(T)": -72.3}, "agreement": "The 5 values agree on its sign. They span 6 kJ/mol, or 9% of ωB97M-V's.", "its_parts_kJ_per_mol": {"ωB97M-V electronic energy": -71.8, "spin–orbit shift": 0.0, "PBE0-D3(BJ) zero-point energy": 5.2, "heating to 298 K": -3.2}, "PBE0-D3(BJ)_entropy_at_298_K_J_per_mol_K": -2, "ωB97M-V_Gibbs_energy_at_1_bar_kJ_per_mol": {"298 K": -69, "500 K": -70, "700 K": -72}, "D3(BJ)_dispersion's_part_of_PBE0's_value_kJ_per_mol": 3.9}, "barrier": {"path": "One step, in the reactant's spin, in which one molecule of the co-reactant binds to the centre, and passes a hydrogen to the leaving ligand's donor atom. No other mechanism was searched, and one may be faster. Any complex of the two reactants isn't calculated here. Where a Lewis acid meets a base such as NH3 or H2O, the barrier from their complex can be higher by 100 kJ/mol or more.", "search": "It's the lowest found in 32 tries with the learned potential OrbMol-v2, refined in PBE0-D3(BJ). Only the potential's own saddle, which lies close by, was followed downhill to both sides.", "check_against_measurements": "This kind of step is unchecked, as the check had no such case. A check on 9 measured activation energies (of β-hydride elimination from alkyls of B, Al and Ga, and of the decay of SiH4, Si2H6 and GeH4) missed its marks, as only 5 gave a saddle in PBE0. With ωB97M-V added for such saddles, 9 of the same cases give one, and ωB97M-V is off by a mean of 10 kJ/mol (6.3%), and most on Si2H6, whose saddle lies under its products. Its changes between like molecules are 83% off, and too few are clear for a verdict.", "from_the_separate_reactants_to_the_saddle_without_tunnelling": {"enthalpy_at_298_K_kJ_per_mol": {"ωB97M-V": 68.3, "PBE0-D3(BJ)": 55.6, "r²SCAN-D4": 49.4, "ωB97M(2)": 69.1, "CCSD(T)": 68.1}, "agreement": "The 5 values agree on its sign. They span 20 kJ/mol, or 29% of ωB97M-V's.", "its_parts_kJ_per_mol": {"ωB97M-V electronic energy": 75.6, "spin–orbit shift": 0.0, "PBE0-D3(BJ) zero-point energy": -1.9, "heating to 298 K": -5.4}, "PBE0-D3(BJ)_entropy_at_298_K_J_per_mol_K": -150, "ωB97M-V_Gibbs_energy_at_1_bar_kJ_per_mol": {"298 K": 113, "500 K": 143, "700 K": 172}, "D3(BJ)_dispersion's_part_of_PBE0's_value_kJ_per_mol": -13.1}, "saddle_in_PBE0-D3(BJ)": {"imaginary_wavenumber_cm⁻¹": 1507, "breaking": [{"bond": "N–H", "length_Å": 1.32, "order": 0.41}, {"bond": "Ga–C", "length_Å": 2.267, "order": 0.36}], "forming": [{"bond": "C–H", "length_Å": 1.429, "order": 0.37}, {"bond": "Ga–N", "length_Å": 2.006, "order": 0.56}], "moving_hydrogen's_intrinsic_charge_e": 0.29, "centre's_intrinsic_charge_e": 0.9, "atoms_Å": "Ga 0.000 0.000 0.000; C 2.673 -1.034 0.681; C 1.369 -1.411 -0.011; H 3.147 -0.170 0.207; H 2.511 -0.773 1.730; H 3.403 -1.848 0.659; H 0.938 -2.304 0.453; H 1.558 -1.685 -1.055; C -1.347 1.659 2.511; C -0.179 0.758 2.129; H -1.643 1.553 3.558; H -2.229 1.442 1.902; H -1.103 2.712 2.350; H -0.450 -0.293 2.314; H 0.683 0.919 2.787; C -2.704 -1.126 -0.009; C -1.842 -0.063 -0.683; H -2.793 -0.948 1.066; H -3.719 -1.153 -0.414; H -2.281 -2.126 -0.132; H -2.295 0.925 -0.567; H -1.792 -0.247 -1.762; N 0.812 1.826 -0.165; H 0.413 1.472 1.042; H 1.805 1.936 -0.314; H 0.313 2.561 -0.646"}}, "rates": {"method": "Transition-state theory for this one path, with no tunnelling or recrossing, for a free precursor molecule in 100 Pa of the co-reactant. It's capped where the step or its reverse would outrun the collisions of hard spheres 5 Å across. Where the two bind by over about 90 kJ/mol, most of the precursor can be held as their complex, and reacts more slowly than this. It's the forward rate alone, in the high-pressure limit, so a small molecule at a reactor's pressure can be far slower, and a surface far faster. The rates aren't checked against measurements, and an error of 10 kJ/mol changes one 8-fold at 300 °C. The methods share their entropies, whose error can be tenfold too, and isn't in the spread.", "200 °C": {"log10_of_the_rate_per_s": {"ωB97M-V": -5.3, "PBE0-D3(BJ)": -3.9, "r²SCAN-D4": -3.3, "ωB97M(2)": -5.4, "CCSD(T)": -5.3}, "spread_across_methods_in_powers_of_ten": 2.2, "in_ωB97M-V": {"set_by": "the saddle", "ΔH_kJ_per_mol": 69, "log10_of_the_prefactor_of_exp(−ΔH/RT)_per_s": 2.3}}, "300 °C": {"log10_of_the_rate_per_s": {"ωB97M-V": -3.9, "PBE0-D3(BJ)": -2.7, "r²SCAN-D4": -2.2, "ωB97M(2)": -4.0, "CCSD(T)": -3.9}, "spread_across_methods_in_powers_of_ten": 1.8, "in_ωB97M-V": {"set_by": "the saddle", "ΔH_kJ_per_mol": 70, "log10_of_the_prefactor_of_exp(−ΔH/RT)_per_s": 2.4}}, "400 °C": {"log10_of_the_rate_per_s": {"ωB97M-V": -2.9, "PBE0-D3(BJ)": -1.9, "r²SCAN-D4": -1.4, "ωB97M(2)": -2.9, "CCSD(T)": -2.9}, "spread_across_methods_in_powers_of_ten": 1.5, "in_ωB97M-V": {"set_by": "the saddle", "ΔH_kJ_per_mol": 71, "log10_of_the_prefactor_of_exp(−ΔH/RT)_per_s": 2.6}}}, "species": [{"species": "GaEt3", "name": "triethylgallium (TEGa)", "formula": "C6H15Ga", "spin": "singlet", "starts_relaxed": {"by the learned potential": 32, "by DFT, until clearly higher": 3}, "in_PBE0-D3(BJ)": {"bonds_to_the_centre": [{"ligand": "Et", "count": 3, "distances_Å": {"Ga–C": 1.974}, "bond_order": 0.86, "relaxed_force_constant_N_per_m": 217, "ligand's_intrinsic_charge_e": -0.29}], "angles_degrees": {"C–Ga–C": [120]}, "centre's_charge_e": {"intrinsic": 0.88, "Bader": 1.28}, "dipole_moment_D": 0.02, "highest_filled_level_eV": -6.82, "orbital_gap_eV": 6.27, "zero_point_energy_kJ_per_mol": 507.6, "entropy_at_298_K_J_per_mol_K": 442, "strongest_harmonic_infrared_bands_[cm⁻¹,km/mol]": [[552, 59], [561, 51], [3028, 222], [3091, 105], [3107, 108]], "atoms_Å": "Ga 0.000 0.000 0.000; C 2.707 -1.187 0.289; C 1.537 -1.037 -0.676; H 3.120 -0.216 0.574; H 2.404 -1.682 1.215; H 3.526 -1.773 -0.138; H 1.160 -2.021 -0.981; H 1.864 -0.566 -1.610; C -1.190 1.542 2.240; C 0.019 0.703 1.844; H -1.132 1.892 3.275; H -2.121 0.979 2.142; H -1.291 2.427 1.607; H 0.126 -0.157 2.516; H 0.945 1.273 1.975; C -1.428 -0.180 -2.598; C -1.562 0.319 -1.164; H -1.241 -1.256 -2.635; H -2.328 0.012 -3.190; H -0.595 0.302 -3.115; H -2.427 -0.145 -0.675; H -1.778 1.393 -1.146"}}, {"species": "NH3", "name": "ammonia", "formula": "H3N", "smiles": "N", "spin": "singlet"}, {"species": "GaEt2(NH2)", "name": "amidodiethylgallium", "formula": "C4H12GaN", "spin": "singlet", "starts_relaxed": {"by the learned potential": 32, "by DFT, until clearly higher": 3}, "in_PBE0-D3(BJ)": {"bonds_to_the_centre": [{"ligand": "Et", "count": 2, "distances_Å": {"Ga–C": 1.964}, "bond_order": 0.87, "relaxed_force_constant_N_per_m": 227, "ligand's_intrinsic_charge_e": -0.28}, {"ligand": "NH2", "count": 1, "distances_Å": {"Ga–N": 1.819}, "bond_order": 1.05, "relaxed_force_constant_N_per_m": 353, "ligand's_intrinsic_charge_e": -0.33}], "angles_degrees": {"C–Ga–C": [128], "C–Ga–N": [116]}, "centre's_charge_e": {"intrinsic": 0.9, "Bader": 1.39}, "dipole_moment_D": 0.09, "highest_filled_level_eV": -7.0, "orbital_gap_eV": 6.64, "zero_point_energy_kJ_per_mol": 407.3, "entropy_at_298_K_J_per_mol_K": 404, "strongest_harmonic_infrared_bands_[cm⁻¹,km/mol]": [[288, 122], [682, 75], [3033, 129], [3094, 70], [3109, 70]], "atoms_Å": "Ga 0.000 0.000 0.000; C -1.274 -0.346 2.633; C -1.144 -0.985 1.256; H -0.304 -0.254 3.127; H -1.920 -0.928 3.297; H -1.698 0.660 2.571; H -2.129 -1.098 0.790; H -0.749 -2.003 1.339; C 1.350 0.548 -2.558; C 0.447 -0.460 -1.856; H 0.890 1.538 -2.600; H 2.305 0.660 -2.040; H 1.574 0.252 -3.587; H 0.908 -1.453 -1.854; H -0.493 -0.582 -2.405; N 0.736 1.536 0.637; H 0.594 1.888 1.568; H 1.341 2.140 0.106"}}, {"species": "C2H6", "name": "ethane", "formula": "C2H6", "smiles": "CC", "spin": "singlet"}], "run_times": ["search over shapes, conformers and spins, with the learned potential OrbMol-v2, 4 runs (4 to 22 atoms): 11 to 300 s each on 4 vCPUs (AMD EPYC, Intel Xeon).", "PBE0-D3(BJ) relaxations and vibrations, in the DFT code, 2 runs (18 to 22 atoms): 108 to 119 s each on 8 vCPUs (AMD EPYC).", "single points in four functionals, with PBE0's charges and bond orders, in the DFT code, 3 runs (18 to 26 atoms): 63 to 126 s each on 8 vCPUs (AMD EPYC).", "PBE0-D3(BJ) relaxations and vibrations, in the DFT code, 2 runs (4 to 8 atoms): 7 to 12 s each on 4 vCPUs (AMD EPYC).", "single points in four functionals, with PBE0's charges and bond orders, in the DFT code, 2 runs (4 to 8 atoms): 15 to 19 s each on 4 vCPUs (AMD EPYC).", "CCSD(T) in a triple-zeta basis, and MP2 in a quadruple-zeta one, in the DFT code (22 atoms): 157 s on 32 vCPUs (AMD EPYC).", "CCSD(T) in a triple-zeta basis, and MP2 in a quadruple-zeta one, in the DFT code, 2 runs (4 to 8 atoms): 3 to 8 s each on 4 vCPUs (AMD EPYC).", "CCSD(T) in a triple-zeta basis, and MP2 in a quadruple-zeta one, in the DFT code (18 atoms): 115 s on 16 vCPUs (AMD EPYC).", "search for the saddle point, with the learned potential OrbMol-v2 (26 atoms): 911 s on 4 vCPUs (AMD EPYC).", "PBE0-D3(BJ) saddle search and vibrations, in the DFT code (26 atoms): 94 s on 8 vCPUs (AMD EPYC).", "CCSD(T) in a triple-zeta basis, and MP2 in a quadruple-zeta one, in the DFT code (26 atoms): 25 s on one H200."]}